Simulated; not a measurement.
{"formula": "BaThBr6", "space_group": "Pmma", "property": "point defect", "of": {"defect": "Ba on Th's site"}, "method": {"name": "DD-RSH-CAM supercell at one k-point, with the atoms held where r²SCAN+rVV10 left them after a search in PBEsol, and corrected for its size", "program": "VASP 6.6.1, with our DFT code for the band gap and the permittivities, and pydefect 0.10.1 for the correction"}, "notes": ["Charges from 0 to −2 were calculated, in a supercell of 48 atoms whose images lie 10.5 Å apart. There, at one mean-value k-point, away from Γ, VASP relaxed eight defect structures with PBEsol, and then, with r²SCAN+rVV10, the best at each charge that the defect held. A relaxation stops, often at its first step in the second functional, once it is predicted to gain under 4 meV more in the first or 8 meV in the second, and that gain is counted. One that runs out of steps may have up to 50 meV left. The size correction (after Kumagai and Oba) uses a static permittivity of 7.4 to 14.3 by axis.", "Only the nearest neighbours are listed, so longer bonds may be left out.", "The remaining notes are on the crystal's structure and ground state.", "The gap of a halide in r²SCAN+rVV10 is typically 25 to 35% too narrow, by our tests.", "With spin–orbit coupling a gap in r²SCAN+rVV10 is usually too narrow, so it needn't be nearer the real one than the gap without."], "caution": "Some of these results are doubtful; see the notes after them.", "values": {"host_band_gap_eV": 5.07, "stable_charges": [0, -1, -2], "further_charges_may_be_stable": true, "transition_levels": [{"charges": "0/-1", "above_valence_band_eV": null, "below_conduction_band_eV": null}, {"charges": "-1/-2", "above_valence_band_eV": 1.1, "below_conduction_band_eV": 3.97}]}, "structure": {"cell": {"a": 9.434, "b": 4.545, "c": 11.584}, "sites": [["Ba", "2e", 0.25, 0, 0.2472], ["Th", "2f", 0.25, 0.5, 0.7682], ["Br", "2e", 0.25, 0, 0.5899], ["Br", "2f", 0.25, 0.5, 0.0405], ["Br", "4i", 0.0717, 0, 0.8622], ["Br", "4j", 0.0366, 0.5, 0.3497]], "relaxed_in": "r²SCAN+rVV10", "starting_structure": "a calculated one from the Materials Project"}, "ground_state": {"method": "r²SCAN+rVV10", "program": "our DFT code", "energy_above_hull_meV_per_atom": 45, "magnetic_order": "none"}, "notes_on_the_results": {"notes": ["VASP then ran DD-RSH-CAM on two of the defect's structures and on the perfect cell, with the atoms held. Those are the states that were stable in r²SCAN or might become so, and the hybrid hasn't tested any other charge. The valence-band top is the perfect cell's highest level, moved by r²SCAN's step from its k-point to the true top, and the gap of 5.1 eV is DD-RSH-CAM's by our DFT code. These values leave out spin–orbit coupling, which narrows the ground state's gap by 0.17 eV. DD-RSH-CAM's share of exact exchange falls from 100% at short range to 24% at long range, which is the inverse of the crystal's electronic permittivity, and is half way between at 0.4 Å. Where a band edge is made of f levels, DD-RSH-CAM's gap can be far too wide. In our tests of CeO₂ and ThO₂, whose f shells are empty, it is 5.0 and 7.3 eV, where HSE06 gives 3.6 and 6.1.", "As the Fermi level rises through the gap, the defect's charge goes from 0 to −1, then −2. (0/−1) isn't settled: at a charge of 0, a further hole may well be held like the one before it, but this method can't show by how much. (−1/−2) lies 1.10 eV above the valence-band top and 3.97 eV below the conduction-band bottom. It isn't known whether the defect can turn positive.", "Counting from the valence-band top, the study from r²SCAN+rVV10's energies, in HSE06's gap of 4.0 eV, has (0/−1) not settled; (−1/−2) at 1.12 eV. That puts (−1/−2) 2.88 eV below HSE06's conduction-band bottom. That study's energy at a charge of −1 isn't plain r²SCAN's, whose self-interaction tends to spread a carrier. The trapped hole's energy is taken from its orbital, as calculated in the same structure without that carrier.", "At a charge of −2, it has 9 Br at 3.21 to 3.42 Å, where Th had 9 Br at 3.03 to 3.15 Å. At a charge of −1, with one unpaired electron and 88% of the atoms' spin on two Br, it has 9 Br at 3.16 to 3.44 Å, where Th had 9 Br at 3.03 to 3.15 Å.", "With self-interaction taken out, the study in r²SCAN traps a hole 1.12 eV from the valence-band top, at a charge of −1. Methods can differ by half an eV or more on such a carrier, even on one structure.", "Much of the conduction-band bottom lies on Th, whose 5f levels r²SCAN+rVV10 misplaces, so the defect's levels are less sure than usual."], "on_the_method": {"known_error": "This sort of defect wasn't checked systematically, but donors' levels deeper than 0.1 eV were 0.4 eV from measured ones on average, and anion vacancies' 0.2 eV."}}, "run_times": {"this_property": ["Our DFT code, r²SCAN DFPT permittivity and Born charges with their ground state (16 atoms, 20 k-points, further k-points of its own for the field's response): 22 s on 16 vCPUs (AMD EPYC).", "Our DFT code, RPA@r²SCAN dielectric matrix at one q-point with its ground state (16 atoms, 2 k-points, 2,072 empty bands, 150 eV screening cutoff): 2.1 min on 16 vCPUs (Intel Xeon).", "Our DFT code, DD-RSH-CAM single point (16 atoms, 20 k-points): 3.5 min on 16 vCPUs (Intel Xeon).", "Our DFT code, DD-RSH-CAM's screened stand-in single point with band energies (16 atoms, 20 k-points, bands at 2 k-points): 4.2 min on 16 vCPUs (Intel Xeon).", "Our DFT code, r²SCAN single point, 2 runs (16 atoms): 12 s (20 k-points) and 25 s (84 k-points) on 4 vCPUs (AMD EPYC).", "Our DFT code, r²SCAN single point with band energies, 2 runs (16 atoms, 20 k-points): 8 s (bands at 26 k-points) and 18 s (bands at 55 k-points) on 16 vCPUs (AMD EPYC).", "Our DFT code, HSE06 single point with band energies (16 atoms, 20 k-points, bands at 2 k-points): 3.4 min on 16 vCPUs (Intel Xeon).", "Our DFT code, r²SCAN single point with band energies (16 atoms, 63 k-points, bands at 4 k-points): 12 s on 4 vCPUs (Intel Xeon).", "Our DFT code, r²SCAN DFPT Γ-point phonons, permittivity and Born charges with their ground state (16 atoms, 20 k-points, further k-points of its own for the field's response): 46 s on 16 vCPUs (Intel Xeon).", "pydefect, finite-size charge corrections, 16 runs: 2 to 5 s each on 4 vCPUs, summing to 43 s.", "Its runs, timed or not, include those on the perfect crystal, and the semilocal search for the defect's structures."]}}